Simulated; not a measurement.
{"formula": "K2SrU2O7", "space_group": "I4/mmm", "property": "band gap", "method": {"name": "HSE06, without phonons or spin–orbit coupling", "program": "dft", "known_error": "We have no test on such magnets, and in our tests on four magnetic dioxides of actinides HSE06 missed the measured gap by 0.3 eV on average."}, "notes": ["Whether the gap is direct is judged in the zone of the magnetic cell, which is twice as large as the crystal's primitive cell and folds its bands.", "Spin–orbit coupling, which is left out, splits a partly filled f shell, and may change this gap markedly.", "The remaining notes are on the crystal's structure and ground state.", "The ground state's moments on uranium are the spins alone, without the orbital moments that spin–orbit coupling brings. The real moments on uranium, and their order, may be quite different, or they may vanish.", "r²SCAN+U can choose the wrong magnetic order, or give one to a crystal that really has none."], "structure": {"cell": {"a": 4.338, "c": 22.082}, "sites": [["K", "4e", 0, 0, 0.1935], ["Sr", "2a", 0, 0, 0], ["U", "4e", 0, 0, 0.4026], ["O", "2b", 0, 0, 0.5], ["O", "4e", 0, 0, 0.3125], ["O", "8g", 0, 0.5, 0.0848]], "relaxed_in": "r²SCAN+U (U = 1 eV on uranium)", "starting_structure": "a calculated one from the Alexandria database"}, "values": {"band_gap_eV": 3.77, "gap_type": "indirect", "least_direct_gap_eV": 3.8, "band_gap_with_spin_orbit_eV": null, "sizes_of_the_largest_moments_within_atomic_spheres_μB": {"U": 0.83}}, "ground_state": {"method": "r²SCAN+U", "program": "dft", "energy_above_hull_meV_per_atom": 34, "band_gap_eV": 2.46, "band_gap_with_spin_orbit_eV": 2.04, "magnetic_order": "antiferromagnetic"}, "notes_on_the_results": {"notes": ["HSE06 with spin–orbit coupling isn't set up here for magnets. The change that the coupling makes in r²SCAN+U would leave a gap of 3.35 eV, but what it does to this partly filled shell there needn't hold in HSE06."]}, "run_times": {"this_property": ["HSE06 single point with band energies, 2 runs (24 atoms, 20 k-points, bands at 4 k-points, spin-polarised): 5.1 to 12 min each on 16 vCPUs.", "PBEsol+U single point, 2 runs (24 atoms, 9 k-points, spin-polarised): 46 to 54 s each on 4 vCPUs (Intel Xeon).", "PBEsol+U search for the lowest filling of the orbitals (24 atoms, 9 k-points, spin-polarised, light settings): 45 s on 4 vCPUs (Intel Xeon).", "Together these used 4.7 vCPU-hours."]}}